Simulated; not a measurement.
{"formula": "Co5MnO12", "space_group": "C2/m", "property": "band gap", "method": {"name": "HSE06, without phonons or spin–orbit coupling", "program": "dft", "known_error": "In our tests on 44 magnetic insulators of 3d metals, HSE06 missed the measured gap, mostly an edge of absorption, by 0.7 eV on average, and was usually too wide."}, "notes": ["The remaining notes are on the crystal's structure and ground state.", "r²SCAN+U+rVV10 can choose the wrong magnetic order, or give one to a crystal that really has none."], "structure": {"cell": {"a": 4.902, "b": 8.388, "c": 8.879, "beta": 79.06}, "sites": [["Co", "2a", 0, 0, 0], ["Co", "4g", 0, 0.3333, 0], ["Co", "4h", 0, 0.1667, 0.5], ["Mn", "2d", 0, 0.5, 0.5], ["O", "4i", 0.2022, 0, 0.392], ["O", "4i", 0.3695, 0, 0.8935], ["O", "8j", 0.1306, 0.1666, 0.1062], ["O", "8j", 0.2053, 0.331, 0.392]], "relaxed_in": "r²SCAN+U+rVV10 (U = 2.3 eV on Co and 1.7 eV on Mn)", "starting_structure": "a calculated one from the Materials Project"}, "values": {"band_gap_eV": 2.16, "gap_type": null, "least_direct_gap_eV": null, "sizes_of_the_largest_moments_within_atomic_spheres_μB": {"Mn": 2.64, "Co": 1.04}}, "ground_state": {"method": "r²SCAN+U+rVV10", "program": "dft", "energy_above_hull_meV_per_atom": 183, "band_gap_eV": 1.35, "magnetic_order": "antiferromagnetic"}, "notes_on_the_results": {"notes": ["Whether the gap is direct is left open, since the calculated cell, of 36 atoms, is nearly 6 copies of a smaller one, whose bands it folds together."]}, "run_times": {"this_property": ["HSE06 single point with band energies (36 atoms, 20 k-points, bands at 9 k-points, spin-polarised): 2.2 min on 16 vCPUs (AMD EPYC)."]}}